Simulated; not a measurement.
{"formula": "Mg7Si4O14(OH)2", "space_group": "C2", "property": "the elastic constants, and the bulk, shear and Young's moduli", "method": {"name": "small strains, starting from the crystal as relaxed in r²SCAN+D3", "program": "our DFT code", "run_in": "r²SCAN+D3", "as_run": ["Our DFT code strained the relaxed crystal, in r²SCAN+D3."], "by_quantity": ["elastic constant C₁₁, elastic constant C₁₂, elastic constant C₁₃, elastic constant C₃₃, elastic constant C₄₄, elastic constant C₆₆: r²SCAN+D3; in the model cell's axes, which needn't be the real crystal's"], "in_general": "The cell is strained slightly along each independent direction, its atoms are relaxed, and the elastic constants are read from the stresses, in the ground state's own method and magnetic order. The moduli are Hill's means for a dense polycrystal at 0 K. They say how a perfect crystal gives at first, and nothing of when it yields or breaks. Our DFT code, VASP or ABINIT gives the forces and stresses, and our own scripts fit the constants to them. Outside our DFT code they also relax the atoms, and they correct VASP's stress for its cutoff.", "caveats": ["Real hydrous wadsleyite has its Mg vacancies mostly on one site, at random, with H on the O beside them. This is an ordered model of it."]}, "notes": ["Our DFT code strained the relaxed crystal, in r²SCAN+D3."], "structure": {"cell": {"a": 10.145, "b": 11.552, "c": 5.648, "beta": 126.41}, "sites": [["Mg", "2a", 0, 0, 0], ["Mg", "2a", 0, 0.268, 0], ["Mg", "2b", 0, -0.0078, 0.5], ["Mg", "4c", 0.2216, 0.6337, 0.9803], ["Mg", "4c", 0.2287, 0.3778, -0.0491], ["H", "4c", 0.0675, 0.1695, 0.4123], ["Si", "4c", 0.1368, 0.5046, 0.3817], ["Si", "4c", 0.1337, 0.7606, 0.3883], ["O", "4c", 0.0104, 0.3991, 0.2518], ["O", "4c", 0.0036, 0.8687, 0.2522], ["O", "4c", 0.0178, 0.1287, 0.7672], ["O", "4c", 0.0337, 0.6322, 0.2861], ["O", "4c", 0.249, 0.5064, 0.2591], ["O", "4c", 0.2512, 0.5086, 0.7437], ["O", "4c", 0.242, 0.7537, 0.2649], ["O", "4c", 0.2473, 0.7592, 0.7493]], "relaxed_in": "r²SCAN+D3", "starting_structure": "a guess, made by putting two H in place of one Mg in eight in wadsleyite from the Crystallography Open Database"}, "values": {"bulk_modulus_in_GPa": 152, "shear_modulus_in_GPa": 100, "Young's_modulus_in_GPa": 245}, "notes_on_the_results": {"notes": ["Elastic constants in GPa (atoms relaxed under strains of about 1%, x along a and y in the plane of a and b): C₁₁ = 276, C₁₂ = 70.5, C₁₃ = 93.0, C₂₂ = 310, C₂₃ = 77.9, C₃₃ = 299, C₄₄ = 96.5, C₅₅ = 100, C₆₆ = 90.8, C₁₅ = −20.8, C₂₅ = 12.4, C₃₅ = −13.6, C₄₆ = 2.0.", "A polycrystal, by Hill's mean: bulk modulus 152 GPa, shear modulus 99.6 GPa, Young's modulus 245 GPa, Poisson's ratio 0.23."]}, "run_times": {"this_calculation": ["Our DFT code, r²SCAN+D3 relaxation in a fixed cell for the elastic constants, 9 runs (29 atoms, 72 k-points): from 10 s (1 step) to 64 s (5 steps) on 16 vCPUs, summing to 4.5 min."]}}